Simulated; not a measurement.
{"formula": "TbAu2Al2", "space_group": "P4/nmm", "property": "relaxed structure and formation energy", "method": {"name": "r²SCAN", "program": "our DFT code", "known_error": "On compounds of trivalent lanthanides with 4f in the core in our tests, it missed measured volumes by 1.5% and five formation enthalpies by 0.1 eV per atom on average. Its competing phases and elements may have used one too. Put on one zero, their energies agreed within 0.13 meV per atom in nine of ten, but about one magnetic run in fifty ended in another state."}, "notes": ["A learned potential took the relaxation's first steps, and DFT finished it. No distortion of lower symmetry was looked for, except any that an order of spins or orbitals brings, so the crystal may be unstable against one.", "The values with spin–orbit coupling rest on a further run, with no atom moved. All the others leave it out. The coupling's change in the states at the Fermi level is from a coarse mesh of k-points, which in our tests left it up to 0.06 per eV per atom off.", "The hull is built from a list of measured and predicted phases of these elements, in the same method. Most of those were relaxed by a learned potential and then loosely by DFT, which in a few left the potential's cell as it was.", "The states at the Fermi level are averaged over about 0.1 eV.", "A label such as Au1 counts that element's sites, in the structure's order.", "The formation energy is relative to hcp Tb (taken without spin, though weak 5d moments would lower it by about 20 meV per atom), fcc Au and fcc Al.", "Our list of phases has no other structure of this formula, so none was compared.", "Tb is calculated as trivalent, with its 4f electrons held in the core, so their moment and levels are left out. Its PAW file is pslibrary's, regenerated with an added f projector that was set by agreement with VASP.", "Holding 4f in the core leaves false steps in formation energy from one lanthanide to the next. The energy above the hull mostly cancels these steps. A frozen 4f shell overstates the lanthanides' contraction. In our r²SCAN tests against measured cells, insulators' volumes were typically 2% too large with Pr or Nd and 1 to 2% too small with Dy to Tm, against 0.5% too large with Y, La or Lu.", "Its values with spin–orbit coupling are our DFT code's without it, plus the changes that VASP finds in r²SCAN, since our DFT code can't add it with our PAW files that hold 4f electrons in the core."], "structure": {"origin_choice": 2, "cell": {"a": 4.314, "c": 10.464}, "sites": [["Tb", "2c", 0.25, 0.25, 0.249], ["Au", "2a", 0.75, 0.25, 0], ["Au", "2c", 0.25, 0.25, 0.6333], ["Al", "2b", 0.75, 0.25, 0.5], ["Al", "2c", 0.25, 0.25, 0.868]], "relaxed_in": "r²SCAN", "before_relaxation": {"source": "a calculated one from the Materials Project", "space_group": "P4/nmm", "origin_choice": 2, "cell": {"a": 4.296, "c": 10.533}, "sites": [["Tb", "2c", 0.25, 0.25, 0.2495], ["Au", "2a", 0.75, 0.25, 0], ["Au", "2c", 0.25, 0.25, 0.6336], ["Al", "2b", 0.75, 0.25, 0.5], ["Al", "2c", 0.25, 0.25, 0.8671]]}}, "values": {"formation_energy_eV_per_atom": -0.794, "energy_above_hull_meV_per_atom": 0, "band_gap_eV": 0.0, "states_at_fermi_level_per_eV_per_atom": 0.4, "unenhanced_sommerfeld_coefficient_mJ_per_K2_per_mol_of_atoms": 0.95, "density_g_per_cm3": 10.35, "volume_Å3_per_atom": 19.47, "magnetic_order_without_4f_moments": "none", "formation_energy_with_spin_orbit_eV_per_atom": -0.796, "band_gap_with_spin_orbit_eV": 0.0, "states_at_fermi_level_with_spin_orbit_per_eV_per_atom": 0.4, "dimensions_of_bonding": 3, "is_polar": false, "nearest_neighbours_Å": {"Au–Al": 2.46, "Tb–Al": 3.29}, "neighbours": {"Tb": "8 Al (4 at 3.29 and 4 at 3.40 Å) and 8 Au (4 at 3.29 and 4 at 3.38 Å)", "Au1": "4 Al at 2.56 Å, 4 Au at 3.05 Å and 4 Tb at 3.38 Å [distorted cuboctahedron]", "Au2": "5 Al (1 at 2.46 and 4 at 2.57 Å) and 4 Tb at 3.29 Å", "Al1": "4 Au at 2.57 Å, 4 Al at 3.05 Å and 4 Tb at 3.40 Å [distorted cuboctahedron]", "Al2": "5 Au (1 at 2.46 and 4 at 2.56 Å) and 4 Tb at 3.29 Å"}, "lowest_mixture_of_other_formulas": [{"formula": "Tb3Au4Al4", "space_group": "Immm", "share_of_atoms": 0.44, "formation_energy_eV_per_atom": -0.846, "structure_is_by_analogy": true}, {"formula": "TbAu2Al", "space_group": "P6_3/mmc", "share_of_atoms": 0.32, "formation_energy_eV_per_atom": -0.829, "structure_is_from": "Alexandria"}, {"formula": "AuAl2", "space_group": "Fm-3m", "share_of_atoms": 0.24, "formation_energy_eV_per_atom": -0.483, "structure_is_from": "the Materials Project"}], "energy_above_that_mixture_meV_per_atom": -40}, "notes_on_the_results": {"notes": ["The relaxed crystal is itself among the listed phases, one from the Materials Project, and the Materials Project or the COD lists a sample in its space group.", "No lower state came from starting with parallel or opposed spins."]}, "run_times": {"relaxation_and_ground_state": ["Our DFT code, r²SCAN single point, 8 runs (10 atoms): from 9 s (196 k-points, light settings) to 19 s (192 k-points, spin-polarised, light settings) on 4 vCPUs (AMD EPYC), summing to 1.8 min.", "Our DFT code, r²SCAN single point, 4 runs (20 atoms, spin-polarised, light settings): from 10 s (98 k-points) to 18 s (96 k-points) on 16 vCPUs (AMD EPYC), summing to 52 s.", "Our DFT code, r²SCAN relaxation (10 atoms, 196 k-points, 5 steps): 17 s on 4 vCPUs (AMD EPYC).", "Our DFT code, r²SCAN relaxation (10 atoms, 432 k-points, 4 steps): 8 s on 16 vCPUs (AMD EPYC).", "Our DFT code, r²SCAN single point with band energies (10 atoms, 256 k-points, bands at 115 k-points): 8 s on 16 vCPUs (AMD EPYC)."]}}